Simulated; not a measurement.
{"series": "dissociative adsorption, as the crystal changes (reaction: SbH₃(g) → SbH₂* + H*; face: (110); cover of the other sites: H; site: two bonded surface atoms)", "what_changes": "the crystal", "about": "These values are gathered from the members' own records, and the series may have further members that aren't given here. A pair of members is compared in the methods that have both. The methods disagree on it if two put it in opposite orders, each by more than any stated margin, and it's otherwise too close to tell if one is within that margin. Signs are counted likewise. A percentage is null where the mean size is within the margin. Agreement between methods doesn't show that they're right.", "quantities": [{"quantity": "the barrier from the lowest earlier minimum on the surface to the saddle, in eV", "methods_and_checks": ["Plane-wave PAW DFT on slabs in the DFT code, with no zero-point terms. A learned potential proposed the structures, r²SCAN+rVV10 converged them, and any other method is a single point on those. This sort of step missed our check against measurements. Against 3 measured activation energies of hydrides' and HCl's sticking on Si(001) and Ge(001), with zero-point terms added and the lowest of our mechanisms for each, r²SCAN+rVV10 was off by 0.33 eV on average (98% of their mean size), and too low in each. On the same structures the error was 0.26 eV (77%) in HSE06-D3(BJ), 0.21 eV (62%) in rev-vdW-DF2, 0.19 eV (57%) in RPBE. An apparent activation energy of sticking is only a rough measure of the saddle's energy from the gas. RPBE has no dispersion term, so can put a state that dispersion binds, as it does a large adsorbed molecule, far too high. The methods' agreement is therefore also counted without it. A value “on a cluster” is a hybrid's on the slab, corrected to the named method on a cluster that is cut from it, and so isn't independent of that hybrid's."], "members": [{"member": "Ge, at two bonded surface atoms (bare Ge and bare Ge)", "r²SCAN+rVV10": 0.55, "CCSD(T) on a cluster": 0.7, "HSE06-D3(BJ)": 0.63, "rev-vdW-DF2": 0.59, "RPBE": 0.59, "ωB97M-V on a cluster": 0.88}, {"member": "Si, at two bonded surface atoms (bare Si and bare Si)", "r²SCAN+rVV10": 0.12, "CCSD(T) on a cluster": 0.21, "HSE06-D3(BJ)": 0.16, "rev-vdW-DF2": 0.14, "RPBE": 0.08, "ωB97M-V on a cluster": 0.26}], "agreement": {"margin": 0.03, "all methods but CCSD(T) on a cluster and RPBE and ωB97M-V on a cluster": {"on_each_member's_sign": {"agree": 2, "disagree": 0}, "on_each_pair's_order": {"agree": 1, "disagree": 0}}, "all methods": {"on_each_member's_sign": {"agree": 2, "disagree": 0}, "on_each_pair's_order": {"agree": 1, "disagree": 0}}, "HSE06-D3(BJ) against r²SCAN+rVV10": {"on_each_member's_sign": {"agree": 2, "disagree": 0}, "on_each_pair's_order": {"agree": 1, "disagree": 0}, "mean_difference": 0.06, "mean_absolute_difference_as_percent_of_the_mean_size": 17.9, "mean_absolute_difference_in_changes_between_members_as_percent_of_their_mean_size": 9.3}, "rev-vdW-DF2 against r²SCAN+rVV10": {"on_each_member's_sign": {"agree": 2, "disagree": 0}, "on_each_pair's_order": {"agree": 1, "disagree": 0}, "mean_difference": 0.03, "mean_absolute_difference_as_percent_of_the_mean_size": 9.0, "mean_absolute_difference_in_changes_between_members_as_percent_of_their_mean_size": 4.7}, "CCSD(T) on a cluster against r²SCAN+rVV10": {"on_each_member's_sign": {"agree": 2, "disagree": 0}, "on_each_pair's_order": {"agree": 1, "disagree": 0}, "mean_difference": 0.12, "mean_absolute_difference_as_percent_of_the_mean_size": 35.8, "mean_absolute_difference_in_changes_between_members_as_percent_of_their_mean_size": 14.0}, "RPBE against r²SCAN+rVV10": {"on_each_member's_sign": {"agree": 2, "disagree": 0}, "on_each_pair's_order": {"agree": 1, "disagree": 0}, "mean_difference": 0.0, "mean_absolute_difference_as_percent_of_the_mean_size": 11.9, "mean_absolute_difference_in_changes_between_members_as_percent_of_their_mean_size": 18.6}, "ωB97M-V on a cluster against r²SCAN+rVV10": {"on_each_member's_sign": {"agree": 2, "disagree": 0}, "on_each_pair's_order": {"agree": 1, "disagree": 0}, "mean_difference": 0.235, "mean_absolute_difference_as_percent_of_the_mean_size": 70.1, "mean_absolute_difference_in_changes_between_members_as_percent_of_their_mean_size": 44.2}}}, {"quantity": "the largest rise on the whole way from the reactants to the products, any desorption included, in eV", "methods_and_checks": ["Plane-wave PAW DFT on slabs in the DFT code, with no zero-point terms. A learned potential proposed the structures, r²SCAN+rVV10 converged them, and any other method is a single point on those. This sort of step missed our check against measurements. Against 3 measured activation energies of hydrides' and HCl's sticking on Si(001) and Ge(001), with zero-point terms added and the lowest of our mechanisms for each, r²SCAN+rVV10 was off by 0.33 eV on average (98% of their mean size), and too low in each. On the same structures the error was 0.26 eV (77%) in HSE06-D3(BJ), 0.21 eV (62%) in rev-vdW-DF2, 0.19 eV (57%) in RPBE. An apparent activation energy of sticking is only a rough measure of the saddle's energy from the gas. RPBE has no dispersion term, so can put a state that dispersion binds, as it does a large adsorbed molecule, far too high. The methods' agreement is therefore also counted without it. A value “on a cluster” is a hybrid's on the slab, corrected to the named method on a cluster that is cut from it, and so isn't independent of that hybrid's."], "members": [{"member": "Ge, at two bonded surface atoms (bare Ge and bare Ge)", "r²SCAN+rVV10": 0.55, "CCSD(T) on a cluster": 0.7, "HSE06-D3(BJ)": 0.63, "rev-vdW-DF2": 0.59, "RPBE": 0.59, "ωB97M-V on a cluster": 0.88}, {"member": "Si, at two bonded surface atoms (bare Si and bare Si)", "r²SCAN+rVV10": 0.12, "CCSD(T) on a cluster": 0.21, "HSE06-D3(BJ)": 0.16, "rev-vdW-DF2": 0.14, "RPBE": 0.08, "ωB97M-V on a cluster": 0.26}], "agreement": {"margin": 0.03, "all methods but CCSD(T) on a cluster and RPBE and ωB97M-V on a cluster": {"on_each_member's_sign": {"agree": 2, "disagree": 0}, "on_each_pair's_order": {"agree": 1, "disagree": 0}}, "all methods": {"on_each_member's_sign": {"agree": 2, "disagree": 0}, "on_each_pair's_order": {"agree": 1, "disagree": 0}}, "HSE06-D3(BJ) against r²SCAN+rVV10": {"on_each_member's_sign": {"agree": 2, "disagree": 0}, "on_each_pair's_order": {"agree": 1, "disagree": 0}, "mean_difference": 0.06, "mean_absolute_difference_as_percent_of_the_mean_size": 17.9, "mean_absolute_difference_in_changes_between_members_as_percent_of_their_mean_size": 9.3}, "rev-vdW-DF2 against r²SCAN+rVV10": {"on_each_member's_sign": {"agree": 2, "disagree": 0}, "on_each_pair's_order": {"agree": 1, "disagree": 0}, "mean_difference": 0.03, "mean_absolute_difference_as_percent_of_the_mean_size": 9.0, "mean_absolute_difference_in_changes_between_members_as_percent_of_their_mean_size": 4.7}, "CCSD(T) on a cluster against r²SCAN+rVV10": {"on_each_member's_sign": {"agree": 2, "disagree": 0}, "on_each_pair's_order": {"agree": 1, "disagree": 0}, "mean_difference": 0.12, "mean_absolute_difference_as_percent_of_the_mean_size": 35.8, "mean_absolute_difference_in_changes_between_members_as_percent_of_their_mean_size": 14.0}, "RPBE against r²SCAN+rVV10": {"on_each_member's_sign": {"agree": 2, "disagree": 0}, "on_each_pair's_order": {"agree": 1, "disagree": 0}, "mean_difference": 0.0, "mean_absolute_difference_as_percent_of_the_mean_size": 11.9, "mean_absolute_difference_in_changes_between_members_as_percent_of_their_mean_size": 18.6}, "ωB97M-V on a cluster against r²SCAN+rVV10": {"on_each_member's_sign": {"agree": 2, "disagree": 0}, "on_each_pair's_order": {"agree": 1, "disagree": 0}, "mean_difference": 0.235, "mean_absolute_difference_as_percent_of_the_mean_size": 70.1, "mean_absolute_difference_in_changes_between_members_as_percent_of_their_mean_size": 44.2}}}, {"quantity": "the saddle's energy from the gas, in eV", "methods_and_checks": ["Plane-wave PAW DFT on slabs in the DFT code, with no zero-point terms. A learned potential proposed the structures, r²SCAN+rVV10 converged them, and any other method is a single point on those. This sort of step missed our check against measurements. Against 3 measured activation energies of hydrides' and HCl's sticking on Si(001) and Ge(001), with zero-point terms added and the lowest of our mechanisms for each, r²SCAN+rVV10 was off by 0.33 eV on average (98% of their mean size), and too low in each. On the same structures the error was 0.26 eV (77%) in HSE06-D3(BJ), 0.21 eV (62%) in rev-vdW-DF2, 0.19 eV (57%) in RPBE. An apparent activation energy of sticking is only a rough measure of the saddle's energy from the gas. RPBE has no dispersion term, so can put a state that dispersion binds, as it does a large adsorbed molecule, far too high. The methods' agreement is therefore also counted without it. A value “on a cluster” is a hybrid's on the slab, corrected to the named method on a cluster that is cut from it, and so isn't independent of that hybrid's."], "members": [{"member": "Ge, at two bonded surface atoms (bare Ge and bare Ge)", "r²SCAN+rVV10": -0.14, "CCSD(T) on a cluster": -0.08, "HSE06-D3(BJ)": -0.28, "rev-vdW-DF2": 0.07, "RPBE": 0.58, "ωB97M-V on a cluster": 0.07}, {"member": "Si, at two bonded surface atoms (bare Si and bare Si)", "r²SCAN+rVV10": -0.42, "CCSD(T) on a cluster": -0.32, "HSE06-D3(BJ)": -0.52, "rev-vdW-DF2": -0.35, "RPBE": 0.09, "ωB97M-V on a cluster": -0.32}], "agreement": {"margin": 0.03, "all methods but CCSD(T) on a cluster and RPBE and ωB97M-V on a cluster": {"on_each_member's_sign": {"agree": 1, "disagree": 1}, "on_each_pair's_order": {"agree": 1, "disagree": 0}}, "all methods": {"on_each_member's_sign": {"agree": 0, "disagree": 2}, "on_each_pair's_order": {"agree": 1, "disagree": 0}}, "HSE06-D3(BJ) against r²SCAN+rVV10": {"on_each_member's_sign": {"agree": 2, "disagree": 0}, "on_each_pair's_order": {"agree": 1, "disagree": 0}, "mean_difference": -0.12, "mean_absolute_difference_as_percent_of_the_mean_size": 42.9, "mean_absolute_difference_in_changes_between_members_as_percent_of_their_mean_size": 14.3}, "rev-vdW-DF2 against r²SCAN+rVV10": {"on_each_member's_sign": {"agree": 1, "disagree": 1}, "on_each_pair's_order": {"agree": 1, "disagree": 0}, "mean_difference": 0.14, "mean_absolute_difference_as_percent_of_the_mean_size": 50.0, "mean_absolute_difference_in_changes_between_members_as_percent_of_their_mean_size": 50.0}, "CCSD(T) on a cluster against r²SCAN+rVV10": {"on_each_member's_sign": {"agree": 2, "disagree": 0}, "on_each_pair's_order": {"agree": 1, "disagree": 0}, "mean_difference": 0.08, "mean_absolute_difference_as_percent_of_the_mean_size": 28.6, "mean_absolute_difference_in_changes_between_members_as_percent_of_their_mean_size": 14.3}, "RPBE against r²SCAN+rVV10": {"on_each_member's_sign": {"agree": 0, "disagree": 2}, "on_each_pair's_order": {"agree": 1, "disagree": 0}, "mean_difference": 0.615, "mean_absolute_difference_as_percent_of_the_mean_size": 219.6, "mean_absolute_difference_in_changes_between_members_as_percent_of_their_mean_size": 75.0}, "ωB97M-V on a cluster against r²SCAN+rVV10": {"on_each_member's_sign": {"agree": 1, "disagree": 1}, "on_each_pair's_order": {"agree": 1, "disagree": 0}, "mean_difference": 0.155, "mean_absolute_difference_as_percent_of_the_mean_size": 55.4, "mean_absolute_difference_in_changes_between_members_as_percent_of_their_mean_size": 39.3}}}, {"quantity": "the adsorption energy, in eV", "methods_and_checks": ["Plane-wave PAW DFT on slabs in the DFT code, with no zero-point terms. A learned potential proposed the structures, r²SCAN+rVV10 converged them, and any other method is a single point on those. This sort of step missed our check against measurements. Against 3 measured activation energies of hydrides' and HCl's sticking on Si(001) and Ge(001), with zero-point terms added and the lowest of our mechanisms for each, r²SCAN+rVV10 was off by 0.33 eV on average (98% of their mean size), and too low in each. On the same structures the error was 0.26 eV (77%) in HSE06-D3(BJ), 0.21 eV (62%) in rev-vdW-DF2, 0.19 eV (57%) in RPBE. An apparent activation energy of sticking is only a rough measure of the saddle's energy from the gas. RPBE has no dispersion term, so can put a state that dispersion binds, as it does a large adsorbed molecule, far too high. The methods' agreement is therefore also counted without it. A value “on a cluster” is a hybrid's on the slab, corrected to the named method on a cluster that is cut from it, and so isn't independent of that hybrid's."], "members": [{"member": "Ge, at two bonded surface atoms (bare Ge and bare Ge)", "r²SCAN+rVV10": -0.7, "CCSD(T) on a cluster": -0.78, "HSE06-D3(BJ)": -0.91, "rev-vdW-DF2": -0.52, "RPBE": 0.0, "ωB97M-V on a cluster": -0.81}, {"member": "Si, at two bonded surface atoms (bare Si and bare Si)", "r²SCAN+rVV10": -0.53, "CCSD(T) on a cluster": -0.53, "HSE06-D3(BJ)": -0.68, "rev-vdW-DF2": -0.5, "RPBE": 0.01, "ωB97M-V on a cluster": -0.58}], "agreement": {"margin": 0.03, "all methods but CCSD(T) on a cluster and RPBE and ωB97M-V on a cluster": {"on_each_member's_sign": {"agree": 2, "disagree": 0}, "on_each_pair's_order": {"agree": 0, "disagree": 0, "too_close_to_tell": 1}}, "all methods": {"on_each_member's_sign": {"agree": 0, "disagree": 0, "too_close_to_tell": 2}, "on_each_pair's_order": {"agree": 0, "disagree": 0, "too_close_to_tell": 1}}, "HSE06-D3(BJ) against r²SCAN+rVV10": {"on_each_member's_sign": {"agree": 2, "disagree": 0}, "on_each_pair's_order": {"agree": 1, "disagree": 0}, "mean_difference": -0.18, "mean_absolute_difference_as_percent_of_the_mean_size": 29.3, "mean_absolute_difference_in_changes_between_members_as_percent_of_their_mean_size": 35.3}, "rev-vdW-DF2 against r²SCAN+rVV10": {"on_each_member's_sign": {"agree": 2, "disagree": 0}, "on_each_pair's_order": {"agree": 0, "disagree": 0, "too_close_to_tell": 1}, "mean_difference": 0.105, "mean_absolute_difference_as_percent_of_the_mean_size": 17.1, "mean_absolute_difference_in_changes_between_members_as_percent_of_their_mean_size": 88.2}, "CCSD(T) on a cluster against r²SCAN+rVV10": {"on_each_member's_sign": {"agree": 2, "disagree": 0}, "on_each_pair's_order": {"agree": 1, "disagree": 0}, "mean_difference": -0.04, "mean_absolute_difference_as_percent_of_the_mean_size": 6.5, "mean_absolute_difference_in_changes_between_members_as_percent_of_their_mean_size": 47.1}, "RPBE against r²SCAN+rVV10": {"on_each_member's_sign": {"agree": 0, "disagree": 0, "too_close_to_tell": 2}, "on_each_pair's_order": {"agree": 0, "disagree": 0, "too_close_to_tell": 1}, "mean_difference": 0.62, "mean_absolute_difference_as_percent_of_the_mean_size": 100.8, "mean_absolute_difference_in_changes_between_members_as_percent_of_their_mean_size": 94.1}, "ωB97M-V on a cluster against r²SCAN+rVV10": {"on_each_member's_sign": {"agree": 2, "disagree": 0}, "on_each_pair's_order": {"agree": 1, "disagree": 0}, "mean_difference": -0.08, "mean_absolute_difference_as_percent_of_the_mean_size": 13.0, "mean_absolute_difference_in_changes_between_members_as_percent_of_their_mean_size": 35.3}}}, {"quantity": "the reaction energy, in eV", "methods_and_checks": ["Plane-wave PAW DFT on slabs in the DFT code, with no zero-point terms. A learned potential proposed the structures, r²SCAN+rVV10 converged them, and any other method is a single point on those. This sort of step missed our check against measurements. Against 3 measured activation energies of hydrides' and HCl's sticking on Si(001) and Ge(001), with zero-point terms added and the lowest of our mechanisms for each, r²SCAN+rVV10 was off by 0.33 eV on average (98% of their mean size), and too low in each. On the same structures the error was 0.26 eV (77%) in HSE06-D3(BJ), 0.21 eV (62%) in rev-vdW-DF2, 0.19 eV (57%) in RPBE. An apparent activation energy of sticking is only a rough measure of the saddle's energy from the gas. RPBE has no dispersion term, so can put a state that dispersion binds, as it does a large adsorbed molecule, far too high. The methods' agreement is therefore also counted without it. A value “on a cluster” is a hybrid's on the slab, corrected to the named method on a cluster that is cut from it, and so isn't independent of that hybrid's."], "members": [{"member": "Ge, at two bonded surface atoms (bare Ge and bare Ge)", "r²SCAN+rVV10": -2.08, "CCSD(T) on a cluster": -2.26, "HSE06-D3(BJ)": -2.27, "rev-vdW-DF2": -1.66, "RPBE": -1.17, "ωB97M-V on a cluster": -2.22}, {"member": "Si, at two bonded surface atoms (bare Si and bare Si)", "r²SCAN+rVV10": -2.78, "CCSD(T) on a cluster": -2.88, "HSE06-D3(BJ)": -2.93, "rev-vdW-DF2": -2.53, "RPBE": -2.01, "ωB97M-V on a cluster": -2.86}], "agreement": {"margin": 0.03, "all methods but CCSD(T) on a cluster and RPBE and ωB97M-V on a cluster": {"on_each_member's_sign": {"agree": 2, "disagree": 0}, "on_each_pair's_order": {"agree": 1, "disagree": 0}}, "all methods": {"on_each_member's_sign": {"agree": 2, "disagree": 0}, "on_each_pair's_order": {"agree": 1, "disagree": 0}}, "HSE06-D3(BJ) against r²SCAN+rVV10": {"on_each_member's_sign": {"agree": 2, "disagree": 0}, "on_each_pair's_order": {"agree": 1, "disagree": 0}, "mean_difference": -0.17, "mean_absolute_difference_as_percent_of_the_mean_size": 7.0, "mean_absolute_difference_in_changes_between_members_as_percent_of_their_mean_size": 5.7}, "rev-vdW-DF2 against r²SCAN+rVV10": {"on_each_member's_sign": {"agree": 2, "disagree": 0}, "on_each_pair's_order": {"agree": 1, "disagree": 0}, "mean_difference": 0.335, "mean_absolute_difference_as_percent_of_the_mean_size": 13.8, "mean_absolute_difference_in_changes_between_members_as_percent_of_their_mean_size": 24.3}, "CCSD(T) on a cluster against r²SCAN+rVV10": {"on_each_member's_sign": {"agree": 2, "disagree": 0}, "on_each_pair's_order": {"agree": 1, "disagree": 0}, "mean_difference": -0.14, "mean_absolute_difference_as_percent_of_the_mean_size": 5.8, "mean_absolute_difference_in_changes_between_members_as_percent_of_their_mean_size": 11.4}, "RPBE against r²SCAN+rVV10": {"on_each_member's_sign": {"agree": 2, "disagree": 0}, "on_each_pair's_order": {"agree": 1, "disagree": 0}, "mean_difference": 0.84, "mean_absolute_difference_as_percent_of_the_mean_size": 34.6, "mean_absolute_difference_in_changes_between_members_as_percent_of_their_mean_size": 20.0}, "ωB97M-V on a cluster against r²SCAN+rVV10": {"on_each_member's_sign": {"agree": 2, "disagree": 0}, "on_each_pair's_order": {"agree": 1, "disagree": 0}, "mean_difference": -0.11, "mean_absolute_difference_as_percent_of_the_mean_size": 4.5, "mean_absolute_difference_in_changes_between_members_as_percent_of_their_mean_size": 8.6}}}]}